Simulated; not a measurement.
{"formula": "CsRbNaF3", "space_group": "P2_1/m", "property": "Bader charges", "method": {"name": "r²SCAN, with Bader's analysis of the density", "program": "our DFT code", "known_error": "In our tests on over 100 crystals, our DFT code's and VASP's mean charges of an element differed by 0.01 e in the median, and by about 0.3 e at most, in perchlorates, where our DFT code's match a calculation with all the electrons."}, "notes": ["A Bader charge is not an oxidation state: in a salt it's usually smaller, and in an alloy it also counts how the atoms share the space.", "Our own script averages the atoms' charges, and gives any maximum of the density on a bond between two like atoms of a non-metal or metalloid to those atoms.", "The remaining notes are on the crystal's structure and ground state.", "The gap of a halide in r²SCAN is typically 25 to 35% too narrow, by our tests."], "structure": {"cell": {"a": 6.604, "b": 3.992, "c": 9.428, "beta": 102.44}, "sites": [["Cs", "2e", 0.1538, 0.25, 0.1755], ["Rb", "2e", 0.7372, 0.25, 0.4424], ["Na", "2e", 0.3787, 0.25, 0.8645], ["F", "2e", 0.0715, 0.25, 0.6872], ["F", "2e", 0.5424, 0.25, 0.6777], ["F", "2e", 0.6876, 0.25, 0.0394]], "relaxed_in": "r²SCAN", "starting_structure": "a calculated one from the Alexandria database"}, "values": {"mean_charges_e": {"Cs": 0.89, "Rb": 0.88, "Na": 0.89, "F": -0.89}, "mean_basin_volumes_Å3": {"Cs": 34.1, "Rb": 26.0, "Na": 8.6, "F": 17.6}}, "ground_state": {"method": "r²SCAN", "program": "our DFT code", "energy_above_hull_meV_per_atom": 32, "magnetic_order": "none"}, "run_times": {"this_property": ["Our DFT code, r²SCAN single point with Bader charges (12 atoms, 150 k-points): 32 s on 4 vCPUs (Intel Xeon)."]}}